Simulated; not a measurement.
{"formula": "Y2HfTaN4", "space_group": "P2/m", "property": "electric field gradients and quadrupole couplings", "method": {"name": "r²SCAN", "program": "dft", "known_error": "In our tests on 74 crystals, 83 quadrupole couplings of various elements lay typically 10% from the measured ones, and within 25% four times in five, though small ones can be far off."}, "notes": ["The gradients are for atoms at rest. Vzz is the tensor's principal value of largest size. A coupling is the size of eQVzz/h, for the isotope's tabulated quadrupole moment Q (Stone, IAEA, INDC(NDS)-0833, 2021). A site's number counts its element's sites in the structure's order.", "Spin–orbit coupling is left out, which can move the gradients at and beside Hf and Ta. In our tests it moved some heavy elements' by next to nothing, and Bi's in Bi₂Se₃ by over half."], "caution": "Some of these results are doubtful; see the notes after them.", "values": {"sites": {"Y1": {"Vzz_1e21_V_per_m2": -3.37, "asymmetry": 0.04}, "Y2": {"Vzz_1e21_V_per_m2": -3.88, "asymmetry": 0.05}, "Hf": {"Vzz_1e21_V_per_m2": 2.9, "asymmetry": 0.9, "isotope": "177Hf", "quadrupole_coupling_size_MHz": 236, "highest_NQR_line_MHz": 46.2}, "Ta": {"Vzz_1e21_V_per_m2": 2.98, "asymmetry": 0.68, "isotope": "181Ta", "quadrupole_coupling_size_MHz": 228, "highest_NQR_line_MHz": 46.5}, "N1": {"Vzz_1e21_V_per_m2": 0.69, "asymmetry": 0.62, "Vzz_axis": "towards a neighbouring Ta", "isotope": "14N", "quadrupole_coupling_size_MHz": 0.341, "highest_NQR_line_MHz": 0.309}, "N2": {"Vzz_1e21_V_per_m2": -0.72, "asymmetry": 0.43, "Vzz_axis": "at 78° to its shortest bond (to Ta)", "isotope": "14N", "quadrupole_coupling_size_MHz": 0.357, "highest_NQR_line_MHz": 0.306}}}, "structure": {"cell": {"a": 5.651, "b": 3.261, "c": 5.744, "beta": 109.15}, "sites": [["Y", "1a", 0, 0, 0], ["Y", "1e", 0.5, 0.5, 0], ["Hf", "1f", 0, 0.5, 0.5], ["Ta", "1g", 0.5, 0, 0.5], ["N", "2m", 0.2444, 0, 0.7232], ["N", "2n", 0.2623, 0.5, 0.2777]], "relaxed_in": "r²SCAN", "starting_structure": "a calculated one from the Alexandria database"}, "ground_state": {"method": "r²SCAN", "program": "dft", "energy_above_hull_meV_per_atom": 66, "magnetic_order": "none"}, "notes_on_the_results": {"notes": ["By Löwdin's projections, N1's p orbital along the axis of Vzz holds 1.41 electrons, and the two across it 1.43 each on average; N2's p orbital along the axis of Vzz holds 1.43 electrons, and the two across it 1.41 each on average. These counts move charge from anions to cations, so they compare only between sites with like neighbours, and to about 0.03 electron. In our tests an imbalance of under 0.2 electron followed the gradient poorly.", "At Y1, Y2, Hf and Ta, a coarser mesh of k-points may change the gradient by up to a quarter, or by 0.04 × 10²¹ V/m² where it is small.", "Where the asymmetry is near 1, Vzz's sign and axis say little."]}, "run_times": {"this_property": ["r²SCAN single point with electric field gradients, 2 runs (8 atoms): 16 s (1,760 k-points) and 31 s (4,000 k-points) on 16 vCPUs (AMD EPYC).", "r²SCAN single point (8 atoms, 864 k-points): 11 s on 16 vCPUs (AMD EPYC).", "Together these used 15 vCPU-minutes."]}}